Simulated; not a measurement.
{"film": "porous organosilicate glass (SiCOH) with two methyl groups to three Si", "guest": "Na", "method": "Plane-wave PAW DFT in our DFT code, at Γ, in fixed periodic cells with one added atom of the guest. Many starts were proposed by a learned potential, and r²SCAN found every structure here, with a cutoff of 330 eV, coarse grids and a held total spin. Energies are single points at those structures, with a free spin and the program's search for lower electronic states, in r²SCAN, r²SCAN+rVV10 and PBEsol at 570 eV, and in HSE06 and DD-PBE0 at 510 eV. (The cutoffs are smooth, and the program's warnings quote their upper ends, 10% higher.) Another method may prefer another site, spin or path than r²SCAN's. DD-PBE0 is PBE0 with 1/ε∞ of exact exchange, here 0.54. A full shell with a wide gap was tested for a magnetic state only in r²SCAN. There is no spin–orbit coupling, and no thermal or zero-point term. A cell's highest filled and lowest empty Kohn–Sham levels are given where they lie at the guest, shifted for its images, which can put them outside the gap.", "cells": "The film is modelled by 5 periodic cells, with no surface, which were chosen from 12 for a low energy and a wide gap. Each was built from chosen groups, with no dangling bond, by Wooten, Winer and Weaire's bond switching on our own rough springs, at a chosen 1.12 g/cm³ and around a pore about 1 nm wide, so its chemistry is assumed, and a deposited film has more defects. The learned potential PET-MAD-S 1.6 then relaxed each, with or without a brief anneal, and kept whichever of 50 or more local disturbances lowered it, and r²SCAN+rVV10 relaxed it to zero stress. This record uses 3 of them.", "check_against_measurements": "We found no measured energy of solution or charge level to check these against. Ten ions' bonds in silica, two silicate glasses and As₂Se₃ were a mean of 3.7% from those in X-ray absorption, and mostly too long, which missed our mark of 3%. The measured ions have compensating charges nearby, which these lack, and six are in a glass of another composition.", "known_errors": "Cells scatter by a median 0.14 eV, and in 10 trials another seed's first search moved the stablest energy by a mean of 0.15 eV (each about 6% of a typical one), and at worst by 0.65 eV. In cells four times as large, 9 energies at charge +1 moved by a mean of 0.02 eV (about 1%), 16 at +2 by 0.10 eV (2%), and 10 at higher charges by 0.25 eV (5%), and at worst by 0.53 eV. About a tenth of charged sites have a potential that is centred away from the guest, and can be further off. VASP's r²SCAN, at the same structures, differed from 21 energies of solution by a mean of 0.04 eV (1.5%). A search twice as hard found a site over 0.1 eV lower for 16 of 81 charges, and ended that much higher for 3. Real films have rarer and deeper sites, and other defects, than a few small cells do, and their density may differ.", "film_alone": {"atoms_in_a_cell": {"Si": 27, "C": 18, "O": 45, "H": 54}, "density_g_per_cm3": 1.29, "r²SCAN_permittivity_at_Γ_as_a_median_of_three_cells": {"static": 2.59, "optical": 1.85}, "gap_at_Γ_eV": {"r²SCAN": 6.39, "r²SCAN+rVV10": 6.26, "PBEsol": 5.65, "HSE06": 7.02, "DD-PBE0": 10.24}}, "definitions": "An energy of solution is that of moving one atom from its own crystal (bcc Na, relaxed in each semilocal method on a dense mesh), or from the vacuum, to the lowest site found in a cell. Any electrons go to or from the middle of that method's gap. A real contact sets another Fermi level, and each eV higher adds the charge × 1 eV, so a negative energy needn't mean that the metal dissolves. A charge is the whole cell's, and needn't be the guest's oxidation state. Its images are corrected by Kumagai and Oba's scheme. Charges from 0 to +1 were tried. A learned potential relaxed over 100 starts in a cell, in its voids and its bonds, and at each charge r²SCAN relaxed the lowest few and some others. The guest replaces no atom, so a slow reaction with the film could end lower. A charge has values only if r²SCAN leaves no loose electron, hole or spin in the film in at least half of the cells, though the film's own bonds may take up or give a pair of electrons. A level under 0 or over the gap lies in a band. Two of the film's atoms count as bonded up to 0.33 Å over their covalent radii's sum, unless both are Si, Ge, B or P and they share two or more N, O or C neighbours. A bond is listed as broken or made only if their distance also changes by over 0.5 Å, and a metal's contacts with metals, Si or Ge aren't listed.", "stablest_charge_at_mid-gap": {"r²SCAN": "+1", "r²SCAN+rVV10": "+1", "PBEsol": "+1", "HSE06": "+1", "DD-PBE0": "+1"}, "its_mean_energy_of_solution_eV": {"from_its_crystal": {"r²SCAN": -1.23, "r²SCAN+rVV10": -1.34, "PBEsol": -1.17}, "from_the_free_atom": {"r²SCAN": -2.31, "r²SCAN+rVV10": -2.47, "PBEsol": -2.32, "HSE06": -2.53, "DD-PBE0": -3.09}}, "references'_moments_μB": {"the_free_atom": 1.0}, "mean_charge_levels_over_the_valence_edge_eV": {"r²SCAN": {"+1/0": 5.21}, "r²SCAN+rVV10": {"+1/0": 5.15}, "PBEsol": {"+1/0": 4.84}, "HSE06": {"+1/0": 5.88}, "DD-PBE0": {"+1/0": 8.13}}, "methods_agree_on": {"the_stablest_charge": true, "the_sign_from_its_crystal": true, "the_sign_from_the_free_atom": true}, "by_charge": {"0": {"mean_from_its_crystal_eV": {"r²SCAN": 0.79, "r²SCAN+rVV10": 0.68, "PBEsol": 0.85}, "mean_from_the_free_atom_eV": {"r²SCAN": -0.29, "r²SCAN+rVV10": -0.45, "PBEsol": -0.3, "HSE06": -0.16, "DD-PBE0": -0.09}, "r²SCAN_lowest_sites": {"cell 1": {"from_its_crystal_eV": 0.78, "film's_bonds_changed": "none", "neighbours_Å": "O 2.48, O 2.52", "guest's_Bader_charge_e": 0.31, "cell's_moment_μB": 1.0, "guest's_Hirshfeld_moment_μB": 0.52, "atoms_within_3.6_Å_of_the_guest_xyz": "O -0.47 -1.03 2.21; O 1.83 -1.28 1.17; H 0.79 2.35 1.76; Si 0.94 -1.83 2.44; H 2.08 1.10 -2.53; H -3.27 -0.86 0.93"}, "cell 2": {"from_its_crystal_eV": 0.76, "film's_bonds_changed": "none", "neighbours_Å": "O 2.53, O 2.62", "guest's_Bader_charge_e": 0.24, "cell's_moment_μB": 1.0, "guest's_Hirshfeld_moment_μB": 0.61, "highest_filled_level": {"over_the_film's_valence_edge_eV": 5.2, "share_on_the_guest": 0.52}, "atoms_within_3.6_Å_of_the_guest_xyz": "O -1.41 0.67 -1.99; O 0.35 -1.11 -2.35; Si -0.81 -0.29 -3.16; O 0.27 -3.34 -1.05; Si -1.99 2.20 -1.99"}, "cell 3": {"from_its_crystal_eV": 0.81, "film's_bonds_changed": "none", "neighbours_Å": "O 2.51, O 2.67", "guest's_Bader_charge_e": 0.21, "cell's_moment_μB": 1.0, "guest's_Hirshfeld_moment_μB": 0.66, "highest_filled_level": {"over_the_film's_valence_edge_eV": 5.18, "share_on_the_guest": 0.57}, "atoms_within_3.6_Å_of_the_guest_xyz": "O -1.35 -2.10 -0.24; O -1.75 -0.28 -1.99; Si -2.20 -1.79 -1.58; O -0.56 -2.61 2.17"}}}, "+1": {"mean_from_its_crystal_eV": {"r²SCAN": -1.23, "r²SCAN+rVV10": -1.34, "PBEsol": -1.17}, "mean_from_the_free_atom_eV": {"r²SCAN": -2.31, "r²SCAN+rVV10": -2.47, "PBEsol": -2.32, "HSE06": -2.53, "DD-PBE0": -3.09}, "r²SCAN_lowest_sites": {"cell 1": {"from_its_crystal_eV": -1.34, "charge_correction_in_that_eV": 0.52, "film's_bonds_changed": "none", "neighbours_Å": "O 2.38, H 2.44, O 2.52, O 2.57, O 2.68, O 2.71", "guest's_Bader_charge_e": 0.91, "cell's_moment_μB": 0, "atoms_within_3.6_Å_of_the_guest_xyz": "O -2.03 0.72 1.01; H 0.50 2.28 -0.69; O -1.07 -1.21 -1.94; O 1.05 -2.18 -0.87; H -0.29 1.51 -2.11; O 1.97 0.37 1.78; O -0.20 -2.32 1.38; C 0.36 2.32 -1.78; O -0.34 0.64 2.92; Si 1.13 -2.85 0.62; Si 0.04 -2.40 -2.15; Si -1.89 0.31 2.61; O -3.07 0.35 -1.37; Si 3.11 -0.75 1.43; Si -3.39 0.95 0.10; Si 1.25 0.82 3.21; O 2.40 -2.21 1.38"}, "cell 2": {"from_its_crystal_eV": -1.23, "charge_correction_in_that_eV": 0.53, "film's_bonds_changed": "none", "neighbours_Å": "O 2.33, O 2.35, O 2.36", "guest's_Bader_charge_e": 0.91, "cell's_moment_μB": 0, "atoms_within_3.6_Å_of_the_guest_xyz": "O -0.89 -2.16 -0.01; O 0.37 1.70 -1.58; O 1.93 -0.96 0.94; H -0.03 0.96 2.46; H -2.08 0.00 1.74; O -1.99 0.74 -2.01; O -1.60 2.45 -0.09; O 1.38 -2.30 -1.21; Si -1.22 2.13 -1.64; C 1.02 0.94 2.77; H 1.56 1.72 2.24; Si 1.84 -0.70 2.56; Si -0.07 -3.03 -1.12; C -2.19 -0.99 2.19; Si 2.58 -2.00 -0.16; Si -2.24 -2.33 0.93; H 0.46 -0.24 -3.38; H -1.39 -1.16 2.91; Si 1.90 2.17 -1.98; O 2.77 0.80 -2.02"}, "cell 3": {"from_its_crystal_eV": -1.12, "charge_correction_in_that_eV": 0.5, "film's_bonds_changed": "none", "neighbours_Å": "O 2.31, O 2.41, O 2.43, O 2.45, O 2.58", "guest's_Bader_charge_e": 0.91, "cell's_moment_μB": 0, "atoms_within_3.6_Å_of_the_guest_xyz": "O -1.63 -0.84 1.40; O -1.14 -0.70 -2.01; O 1.42 -0.56 -1.89; O -0.44 1.35 2.00; O 1.75 -1.87 0.29; Si 2.60 -1.15 -0.92; Si -1.55 0.30 2.56; H 2.87 1.03 0.20; Si 0.21 -1.17 -2.83; Si -2.85 -1.82 0.83; O -3.29 -1.18 -0.58; C 3.53 0.28 -0.23; Si -2.79 -0.79 -2.08"}}}}, "run_times": ["the guest's starting places, by geometry alone, 3 runs: 12 to 13 s each on 4 vCPUs (AMD EPYC).", "relaxations with a learned potential, and not DFT, 12 runs (145 atoms): 6 to 43 s each on one shared H100.", "relaxations at each charge, in r²SCAN at the searches' cutoff, in our DFT code, 3 runs (145 atoms): 941 to 1,232 s each on 8 vCPUs (AMD EPYC).", "single points in r²SCAN, then r²SCAN+rVV10, then PBEsol, with the search for lower states, in our DFT code, 9 runs (144 to 145 atoms): 53 to 477 s each on 8 vCPUs (AMD EPYC, Intel Xeon).", "single points in HSE06, then DD-PBE0, with the search for lower states, in our DFT code, 9 runs (144 to 145 atoms): 16 to 31 s each on one H200.", "relaxations of the film with the guest taken out, in r²SCAN at the searches' cutoff, in our DFT code, 3 runs (144 atoms): 114 to 168 s each on 4 vCPUs (AMD EPYC).", "single points in r²SCAN, with the search for lower states, in our DFT code, 2 runs (144 atoms): 36 to 164 s each on 8 vCPUs (AMD EPYC, Intel Xeon).", "the free atom in r²SCAN, in our DFT code (1 atoms): 24 s on 8 vCPUs (AMD EPYC).", "the free atom in r²SCAN+rVV10, in our DFT code (1 atoms): 30 s on 8 vCPUs (AMD EPYC).", "the free atom in PBEsol, in our DFT code (1 atoms): 10 s on 8 vCPUs (AMD EPYC).", "the free atom in HSE06, in our DFT code (1 atoms): 23 s on 8 vCPUs (AMD EPYC).", "the free atom in DD-PBE0, in our DFT code (1 atoms): 37 s on 8 vCPUs (AMD EPYC).", "the guest's own crystal, relaxed in r²SCAN, in our DFT code (1 atoms): 10 s on 8 vCPUs (AMD EPYC).", "the guest's own crystal, relaxed in r²SCAN+rVV10, in our DFT code (1 atoms): 10 s on 8 vCPUs (AMD EPYC).", "the guest's own crystal, relaxed in PBEsol, in our DFT code (1 atoms): 8 s on 8 vCPUs (AMD EPYC)."]}